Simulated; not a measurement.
{"formula": "Pt2CuAu8", "space_group": "C2/m", "property": "Mössbauer parameters", "of": {"nucleus": "197Au"}, "method": {"name": "r²SCAN", "program": "dft", "known_error": "Those of linear gold(I) were 11 to 38% too small, and those of square-planar gold(III) up to 1.9 mm/s off, most of all where the measured one is near zero."}, "notes": ["Spin–orbit coupling is left out, which can move the gradients at and beside Pt and Au. In our tests it moved some heavy elements' by next to nothing, and Bi's in Bi₂Se₃ by over half."], "caution": "Some of these results are doubtful; see the notes after them.", "structure": {"cell": {"a": 14.608, "b": 4.06, "c": 6.351, "beta": 104.67}, "sites": [["Pt", "4i", 0.2736, 0, 0.3674], ["Cu", "2a", 0, 0, 0], ["Au", "4i", 0.0908, 0, 0.4497], ["Au", "4i", 0.1803, 0, 0.9108], ["Au", "4i", 0.3645, 0, 0.8172], ["Au", "4i", 0.4548, 0, 0.2636]], "relaxed_in": "r²SCAN", "starting_structure": "a calculated one from the Alexandria database"}, "values": {"sites": {"Au1": {"isomer_shift_mm_per_s": null, "quadrupole_splitting_mm_per_s": 0.45, "Vzz_1e21_V_per_m2": 4.19, "asymmetry": 0.31, "Vzz_axis": "at 18° to its shortest bond (to Cu)"}, "Au2": {"isomer_shift_mm_per_s": null, "quadrupole_splitting_mm_per_s": 0.54, "Vzz_1e21_V_per_m2": 5.13, "asymmetry": 0.02, "Vzz_axis": "along a"}, "Au3": {"isomer_shift_mm_per_s": null, "quadrupole_splitting_mm_per_s": -0.3, "Vzz_1e21_V_per_m2": -2.79, "asymmetry": 0.21, "Vzz_axis": "along its bonds to Au and Pt"}, "Au4": {"isomer_shift_mm_per_s": null, "quadrupole_splitting_mm_per_s": -0.51, "Vzz_1e21_V_per_m2": -4.73, "asymmetry": 0.36, "Vzz_axis": "at 65° to its shortest bond (to Au)"}}}, "ground_state": {"method": "r²SCAN", "program": "dft", "energy_above_hull_meV_per_atom": 48, "magnetic_order": "none"}, "notes_on_the_results": {"notes": ["The parameters are for atoms at rest. Velocities are for the γ ray of 77.3 keV. The splitting has the sign of eQVzz, for the ground level's tabulated quadrupole moment Q of +547 mb (Stone, IAEA, INDC(NDS)-0833, 2021). A site's number counts its element's sites in the structure's order.", "At Au1 the isomer shift comes out as −0.53 mm/s.", "At Au1, a coarser mesh of k-points changes the quadrupole splitting by 0.04 mm/s.", "At Au2 the isomer shift comes out as −0.51 mm/s.", "At Au3 the isomer shift comes out as −0.34 mm/s.", "At Au3, a coarser mesh of k-points changes the quadrupole splitting by 0.02 mm/s.", "At Au4 the isomer shift comes out as −0.37 mm/s.", "By Löwdin's projections in the DFT code, Au1's d orbitals hold 9.75 electrons, and dxy + dx²−y² − (dxz + dyz)/2 − dz² is −0.01, with z along the axis of Vzz; Au2's d orbitals hold 9.74 electrons, and dxy + dx²−y² − (dxz + dyz)/2 − dz² is −0.01, with z along the axis of Vzz; Au4's d orbitals hold 9.76 electrons, and dxy + dx²−y² − (dxz + dyz)/2 − dz² is +0.01, with z along the axis of Vzz. These counts move charge from anions to cations, so they compare only between sites with like neighbours, and to about 0.03 electron. A positive imbalance makes Vzz more positive, but uneven p orbitals, which aren't counted, often outweigh it.", "The isomer shift is against a source in Pt, from the density at the nucleus by a straight line that is fitted to the measured shifts of 12 sites. It misses those by nearly a fifth of their range, so the shift isn't given as a value."]}, "run_times": {"this_property": ["r²SCAN single point with electric field gradients (11 atoms, 1,080 k-points): 34 s on 16 vCPUs (Intel Xeon).", "r²SCAN single point with electric field gradients on a coarser k-mesh as a check (11 atoms, 540 k-points): 1.9 min on 4 vCPUs (Intel Xeon).", "r²SCAN single point (11 atoms, 540 k-points): 41 s on 16 vCPUs (Intel Xeon).", "Together these used 28 vCPU-minutes."]}}